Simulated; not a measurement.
{"formula": "Ir2SnSi", "space_group": "Pmmn", "property": "electric field gradients and quadrupole couplings", "method": {"name": "r²SCAN", "program": "dft", "known_error": "These runs use's own PAW data, which differ from the ground state's."}, "notes": ["The gradients are for atoms at rest. Vzz is the tensor's principal value of largest size. A coupling is the size of eQVzz/h, for the isotope's tabulated quadrupole moment Q (Stone, IAEA, INDC(NDS)-0833, 2021).", "Spin–orbit coupling is left out, which can move the gradients at and beside Ir and Sn. In our tests it moved some heavy elements' by next to nothing, and Bi's in Bi₂Se₃ by over half."], "caution": "Some of these results are doubtful; see the notes after them.", "values": {"sites": {"Ir": {"Vzz_1e21_V_per_m2": -21.3, "asymmetry": 0.51, "Vzz_axis": "along b", "isotope": "191Ir", "quadrupole_coupling_size_MHz": 421, "highest_NQR_line_MHz": 219}, "Sn": {"Vzz_1e21_V_per_m2": 8.87, "asymmetry": 0.99}, "Si": {"Vzz_1e21_V_per_m2": 2.71, "asymmetry": 0.3}}}, "structure": {"origin_choice": 2, "cell": {"a": 3.751, "b": 5.635, "c": 6.349}, "sites": [["Ir", "4e", 0.25, 0.0016, 0.1951], ["Sn", "2a", 0.25, 0.25, 0.5747], ["Si", "2b", 0.25, 0.75, 0.8905]], "relaxed_in": "r²SCAN", "starting_structure": "a calculated one from the Open Quantum Materials Database"}, "ground_state": {"method": "r²SCAN", "program": "dft", "energy_above_hull_meV_per_atom": 2, "magnetic_order": "none"}, "notes_on_the_results": {"notes": ["By Löwdin's projections in the DFT code, Ir's d orbitals hold 8.18 electrons, and dxy + dx²−y² − (dxz + dyz)/2 − dz² is +0.13, with z along the axis of Vzz. These counts move charge from anions to cations, so they compare only between sites with like neighbours, and to about 0.03 electron. A positive imbalance makes Vzz more positive, but uneven p orbitals, which aren't counted, often outweigh it.", "The gradient at Ir is less sure than the known error says.", "At Sn and Si, a coarser mesh of k-points may change the gradient by up to a quarter, or by 0.04 × 10²¹ V/m² where it is small.", "Where the asymmetry is near 1, Vzz's sign and axis say little."]}, "run_times": {"this_property": ["r²SCAN single point with electric field gradients (8 atoms, 2,880 k-points): 92 s on 4 vCPUs (Intel Xeon).", "r²SCAN single point with electric field gradients on a coarser k-mesh as a check (8 atoms, 1,344 k-points): 27 s on 4 vCPUs (Intel Xeon).", "r²SCAN single point (8 atoms, 672 k-points): 27 s on 4 vCPUs (AMD EPYC).", "Together these used 9.7 vCPU-minutes."]}}